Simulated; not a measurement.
{"formula": "BaCdCl4", "space_group": "P4/nbm", "property": "electric field gradients and quadrupole couplings", "method": {"name": "r²SCAN+rVV10", "program": "dft", "known_error": "In our tests on 74 crystals, 83 quadrupole couplings of various elements lay typically 10% from the measured ones, and within 25% four times in five, though small ones can be far off."}, "notes": ["The gradients are for atoms at rest. Vzz is the tensor's principal value of largest size. A coupling is the size of eQVzz/h, for the isotope's tabulated quadrupole moment Q (Stone, IAEA, INDC(NDS)-0833, 2021).", "The remaining notes are on the crystal's structure and ground state.", "The gap of a halide in r²SCAN+rVV10 is typically 25 to 35% too narrow, by our tests."], "structure": {"origin_choice": 2, "cell": {"a": 7.247, "c": 6.629}, "sites": [["Ba", "2a", 0.25, 0.25, 0], ["Cd", "2d", 0.75, 0.25, 0.5], ["Cl", "8m", 0.0648, 0.9352, 0.2545]], "relaxed_in": "r²SCAN+rVV10", "starting_structure": "a calculated one from the Alexandria database"}, "values": {"sites": {"Ba": {"Vzz_1e21_V_per_m2": 3.18, "asymmetry": 0.0, "isotope": "137Ba", "quadrupole_coupling_size_MHz": 18.2, "highest_NQR_line_MHz": 9.09}, "Cd": {"Vzz_1e21_V_per_m2": -5.24, "asymmetry": 0.0}, "Cl": {"Vzz_1e21_V_per_m2": 9.14, "asymmetry": 0.4, "Vzz_axis": "towards a neighbouring Cd", "isotope": "35Cl", "quadrupole_coupling_size_MHz": 18.1, "highest_NQR_line_MHz": 9.27}}}, "ground_state": {"method": "r²SCAN+rVV10", "program": "dft", "energy_above_hull_meV_per_atom": 32, "magnetic_order": "none"}, "notes_on_the_results": {"notes": ["By Löwdin's projections, Cl's p orbital along the axis of Vzz holds 1.80 electrons, and the two across it 1.90 each on average. These counts move charge from anions to cations, so they compare only between sites with like neighbours, and to about 0.03 electron. In our tests an imbalance of under 0.2 electron followed the gradient poorly."]}, "run_times": {"this_property": ["r²SCAN+rVV10 single point with electric field gradients (12 atoms, 108 k-points): 28 s on 4 vCPUs (Intel Xeon).", "r²SCAN+rVV10 single point (12 atoms, 108 k-points): 47 s on 4 vCPUs (Intel Xeon).", "Together these used 5.0 vCPU-minutes."]}}